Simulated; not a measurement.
{"formula": "La2Rh6As3", "space_group": "P-62m", "property": "relaxed structure and formation energy", "method": {"name": "r²SCAN", "program": "dft", "known_error": "On compounds other than oxides and halides in our tests, it missed measured formation enthalpies by 0.06 eV per atom and volumes by 1.6% on average. Its competing phases and elements may have used any of our builds. Put on one zero, their energies agreed within 0.13 meV per atom in nine of ten, but about one magnetic run in fifty ended in another state."}, "notes": ["The hull is built from a list of measured and predicted phases of these elements, in the same method. Most of those were relaxed by a learned potential and then loosely by DFT, which in a few left the potential's cell as it was.", "In our tests the cohesive energies of 22 transition metals missed by 0.4 eV per atom on average, and a compound carries its elements' errors in proportion.", "The states at the Fermi level are averaged over about 0.1 eV.", "A label such as Rh1 counts that element's sites, in the structure's order.", "The formation energy is relative to double hcp La, fcc Rh and black As (not its usual form).", "Our list of phases has no other structure of this formula, so none was compared."], "caution": "Some of these results are doubtful; see the notes after them.", "values": {"formation_energy_eV_per_atom": -0.82, "energy_above_hull_meV_per_atom": 70, "cohesive_energy_eV_per_atom": 5.28, "band_gap_eV": 0.0, "states_at_fermi_level_per_eV_per_atom": 0.62, "unenhanced_sommerfeld_coefficient_mJ_per_K2_per_mol_of_atoms": 1.47, "density_g_per_cm3": 9.34, "volume_Å3_per_atom": 18.11, "magnetic_order": "ferromagnetic", "kind_of_order_is_decided_in_this_method": false, "net_moment_μB_per_formula_unit": 0.87, "dimensions_of_bonding": 3, "is_polar": false, "nearest_neighbours_Å": {"Rh–As": 2.44, "La–Rh": 2.91}, "neighbours": {"La": "9 Rh (3 at 2.91 and 6 at 3.46 Å) and 6 As at 3.16 Å", "Rh1": "2 As at 2.52 Å, 6 Rh (2 at 2.70 and 4 at 2.85 Å) and 2 La at 2.91 Å", "Rh2": "3 As (2 at 2.44 and 1 at 2.50 Å), 4 Rh at 2.85 Å and 4 La at 3.46 Å [2 more Rh at 3.36 Å]", "As": "5 Rh (2 at 2.44, 1 at 2.50 and 2 at 2.52 Å) and 4 La at 3.16 Å"}, "lowest_mixture_of_other_formulas": [{"formula": "LaRh3As2", "space_group": "C2/m", "share_of_atoms": 0.545, "formation_energy_eV_per_atom": -0.96, "structure_is_from": "Alexandria"}, {"formula": "LaRh2As", "space_group": "Cmcm", "share_of_atoms": 0.364, "formation_energy_eV_per_atom": -1.006, "structure_is_by_analogy": true}, {"formula": "Rh", "share_of_atoms": 0.091}], "energy_above_that_mixture_meV_per_atom": 70}, "structure": {"cell": {"a": 7.186, "c": 4.454}, "sites": [["La", "2c", "1/3", "2/3", 0], ["Rh", "3f", 0.2167, 0, 0], ["Rh", "3g", 0.7301, 0, 0.5], ["As", "3g", 0.3818, 0, 0.5]], "relaxed_in": "r²SCAN", "before_relaxation": {"source": "a calculated one from the Alexandria database", "space_group": "P-62m", "cell": {"a": 7.255, "c": 4.444}, "sites": [["La", "2c", "1/3", "2/3", 0], ["Rh", "3f", 0.2169, 0, 0], ["Rh", "3g", 0.7294, 0, 0.5], ["As", "3g", 0.3837, 0, 0.5]]}}, "notes_on_the_results": {"notes": ["DFT reaches this structure both by itself and after a learned potential has taken the relaxation's first steps. No distortion of lower symmetry was looked for, except any that an order of spins or orbitals brings, so the crystal may be unstable against one.", "Through its 6 As, La shares faces with 2 La, edges with 3 La and 9 Rh, and corners with 6 La (La–As–La 149°) and 12 Rh. Through its 2 As, Rh1 shares edges with 2 La, and corners with 4 La and 8 Rh (Rh–As–Rh 70 to 124°). Through its 3 As, Rh2 shares edges with 4 La, and corners with 4 La and 12 Rh (Rh–As–Rh 70 to 137°).", "The magnetic order is undecided, since the lowest states are too close to rank with confidence. DFT often gives a metal weak moments that the real one lacks, so this one's may not be real."]}, "run_times": {"relaxation_and_ground_state": ["The learned potential PET-MAD, first guess at the structure, which DFT may not use (11 atoms): 13 s on 4 vCPUs (AMD EPYC).", "r²SCAN single point, 7 runs (11 atoms): from 24 s (200 k-points, light settings) to 77 s (288 k-points, spin-polarised, light settings) on 4 vCPUs (Intel Xeon), summing to 4.9 min.", "r²SCAN single point, 5 runs (spin-polarised): from 26 s (11 atoms, 539 k-points) to 80 s (22 atoms, 144 k-points, light settings) on 16 vCPUs, summing to 3.6 min.", "r²SCAN relaxation, 4 runs (11 atoms): from 10 s (539 k-points, 5 steps) to 32 s (225 k-points, spin-polarised, 7 steps) on 16 vCPUs, summing to 67 s.", "r²SCAN single point with band energies (11 atoms, 539 k-points, bands at 116 k-points, spin-polarised): 22 s on 16 vCPUs (AMD EPYC).", "Together these used 1.7 vCPU-hours."]}}